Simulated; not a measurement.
{"material": "amorphous Al₂Mg₂O₅ on GaN", "family": "amorphous insulators on GaN and silicon carbide", "design": {"channel": "GaN", "host": "Mg", "guest": "Al", "share": 0.5, "nitrogen": 0}, "what": "one periodic stack of amorphous Al₂Mg₂O₅ and GaN(0001), with two interfaces", "formula": "Al30Ga120Mg30H18N120O84", "method": "Quenched from the melt with the learned potential PET-MAD, and partly relaxed in r²SCAN with the channel's inner planes held. The barriers use this stack's line-up, HSE06 edges for the channel, and dielectric-dependent PBE0 edges for the vibrating glass. The channel is two mirrored halves, whose backs are capped with hydrogen and face each other across a gap.", "check_against_measurements": {"summary": "Barriers for holes were compared with 18 photoemission values from three groups, mostly of simple oxides on GaN. A change of insulator within one group's values was 0.63 eV off, against 1.03 eV for predicting no change, but among the metal oxides alone it was hardly better than predicting no change. Barriers for electrons failed the same check (1.6 eV off, no better than no change), and oxynitrides, the interface's own dipole and the other properties are unchecked.", "properties": {"barrier for holes": {"bar": "missed, with an error in a change of 0.63 eV, where 0.5 was allowed and predicting no change gives 1.03", "least_change_taken_as_resolved": "0.65 eV"}}, "failed": {"barrier for electrons": "an error in a change of 1.63 eV, against a bar of 0.50 and 1.60 for predicting no change"}}, "known_limit": "Against 12 measured cases on GaN and SiC, ten of this method's conduction edges were within about 0.8 eV, as often high as low. MgO's was about 3 eV too low, and that of an oxide of Al and Ti 1.5 eV too high. So a change in the barrier for electrons between insulators was no better than predicting none.", "caveats": ["By our own rule, a cell is partly crystallised if its cations' strongest Bragg peak is over half a perfect crystal's. Glassy ones have 0.15 to 0.4 of it, and some lie between.", "The hybrid's gaps of these glasses can miss those of real films by about 2 eV either way. Silica's is 9.9 eV against a measured 8.9 (Afanas'ev and Stesmans, 2000), and MgO's barriers on GaN are 2.3 eV for holes and 0.1 for electrons, against a measured 1.2 and 2.8 (Supardan and colleagues, 2019)."], "against_photoemission": "This very pair wasn't compared. In the check's Al₂O₃ on GaN, the insulator's conduction edge over the channel's valence edge is 0.13 eV above the median of 3 series of measurements (whose values span 0.8 eV), and the barrier for holes is within 0.1 eV of the median of 2 series of measurements (whose values span 0.8 eV). In the check's Al₀.₆₄Ti₀.₃₆O₁.₆₈ on GaN, the insulator's conduction edge over the channel's valence edge is 1.55 eV above one group's measured value, and the barrier for holes is 0.66 eV above one group's measured value. In the check's MgO on GaN, the insulator's conduction edge over the channel's valence edge is 2.91 eV below one group's measured value, and the barrier for holes is 1.12 eV above one group's measured value. This design may miss by another amount.", "quench_ps": 13.8, "partly_crystallised": false, "strongest_bragg_peak_of_the_cations": 0.331, "barriers_ev": {"electrons": 1.824, "holes": 1.616}, "r2scan_gap_at_one_k_point_ev": 1.873, "largest_force_left_ev_angstrom": 0.04, "structure_from_learned_potential": {"lattice_angstrom": [[9.567, 5.524, 0.0], [-9.567, 5.524, 0.0], [0.0, 0.0, 46.727]], "sites_fractional": [["Ga", 0.9994, 0.4994, 0.6023], ["Ga", 0.172, 0.8347, 0.6021], ["Ga", 0.006, 0.0044, 0.6006], ["Ga", 0.1749, 0.3428, 0.6002], ["Ga", 0.3366, 0.6698, 0.6008], ["Ga", 0.3417, 0.1713, 0.6018], ["Ga", 0.505, 0.5051, 0.5991], ["Ga", 0.6766, 0.8403, 0.6011], ["Ga", 0.507, 0.0021, 0.5992], ["Ga", 0.671, 0.3387, 0.5997], ["Ga", 0.838, 0.6699, 0.5984], ["Ga", 0.8374, 0.1725, 0.6012], ["N", 0.1672, 0.6667, 0.5879], ["N", 0.3377, 0.0021, 0.5877], ["N", 0.1744, 0.1726, 0.5879], ["N", 0.3391, 0.5065, 0.586], ["N", 0.5058, 0.8347, 0.5869], ["N", 0.503, 0.3361, 0.5864], ["N", 0.672, 0.6722, 0.5863], ["N", 0.8404, 0.0074, 0.5869], ["N", 0.6711, 0.1711, 0.5866], ["N", 0.8383, 0.5028, 0.586], ["N", 0.0075, 0.838, 0.5869], ["N", 0.0043, 0.3368, 0.5874], ["Ga", 0.1663, 0.6664, 0.5456], ["Ga", 0.3335, 0.0003, 0.5453], ["Ga", 0.1679, 0.1677, 0.5455], ["Ga", 0.3339, 0.5009, 0.5446], ["Ga", 0.5008, 0.8329, 0.545], ["Ga", 0.5, 0.3332, 0.5448], ["Ga", 0.6672, 0.6677, 0.5446], ["Ga", 0.8342, 0.001, 0.5451], ["Ga", 0.6676, 0.1674, 0.5448], ["Ga", 0.8343, 0.5, 0.5446], ["Ga", 0.0014, 0.8343, 0.545], ["Ga", 0.0004, 0.3339, 0.5453], ["N", 0.0, 0.5, 0.5312], ["N", 0.1667, 0.8333, 0.5312], ["N", 0.0, 0.0, 0.5312], ["N", 0.1667, 0.3333, 0.5312], ["N", 0.3333, 0.6667, 0.5312], ["N", 0.3333, 0.1667, 0.5312], ["N", 0.5, 0.5, 0.5312], ["N", 0.6667, 0.8333, 0.5312], ["N", 0.5, 0.0, 0.5312], ["N", 0.6667, 0.3333, 0.5312], ["N", 0.8333, 0.6667, 0.5312], ["N", 0.8333, 0.1667, 0.5312], ["Ga", 0.0, 0.5, 0.4893], ["Ga", 0.1667, 0.8333, 0.4893], ["Ga", 0.0, 0.0, 0.4893], ["Ga", 0.1667, 0.3333, 0.4893], ["Ga", 0.3333, 0.6667, 0.4893], ["Ga", 0.3333, 0.1667, 0.4893], ["Ga", 0.5, 0.5, 0.4893], ["Ga", 0.6667, 0.8333, 0.4893], ["Ga", 0.5, 0.0, 0.4893], ["Ga", 0.6667, 0.3333, 0.4893], ["Ga", 0.8333, 0.6667, 0.4893], ["Ga", 0.8333, 0.1667, 0.4893], ["N", 0.1667, 0.6667, 0.4756], ["N", 0.3333, 1.0, 0.4756], ["N", 0.1667, 0.1667, 0.4756], ["N", 0.3333, 0.5, 0.4756], ["N", 0.5, 0.8333, 0.4756], ["N", 0.5, 0.3333, 0.4756], ["N", 0.6667, 0.6667, 0.4756], ["N", 0.8333, 1.0, 0.4756], ["N", 0.6667, 0.1667, 0.4756], ["N", 0.8333, 0.5, 0.4756], ["N", 0.0, 0.8333, 0.4756], ["N", 1.0, 0.3333, 0.4756], ["Ga", 0.1667, 0.6667, 0.4337], ["Ga", 0.3333, 1.0, 0.4337], ["Ga", 0.1667, 0.1667, 0.4337], ["Ga", 0.3333, 0.5, 0.4337], ["Ga", 0.5, 0.8333, 0.4337], ["Ga", 0.5, 0.3333, 0.4337], ["Ga", 0.6667, 0.6667, 0.4337], ["Ga", 0.8333, 1.0, 0.4337], ["Ga", 0.6667, 0.1667, 0.4337], ["Ga", 0.8333, 0.5, 0.4337], ["Ga", 0.0, 0.8333, 0.4337], ["Ga", 1.0, 0.3333, 0.4337], ["N", 0.0, 0.5, 0.42], ["N", 0.1667, 0.8333, 0.42], ["N", 0.0, 0.0, 0.42], ["N", 0.1667, 0.3333, 0.42], ["N", 0.3333, 0.6667, 0.42], ["N", 0.3333, 0.1667, 0.42], ["N", 0.5, 0.5, 0.42], ["N", 0.6667, 0.8333, 0.42], ["N", 0.5, 0.0, 0.42], ["N", 0.6667, 0.3333, 0.42], ["N", 0.8333, 0.6667, 0.42], ["N", 0.8333, 0.1667, 0.42], ["Ga", 0.0, 0.5, 0.3781], ["Ga", 0.1667, 0.8333, 0.3781], ["Ga", 0.0, 0.0, 0.3781], ["Ga", 0.1667, 0.3333, 0.3781], ["Ga", 0.3333, 0.6667, 0.3781], ["Ga", 0.3333, 0.1667, 0.3781], ["Ga", 0.5, 0.5, 0.3781], ["Ga", 0.6667, 0.8333, 0.3781], ["Ga", 0.5, 0.0, 0.3781], ["Ga", 0.6667, 0.3333, 0.3781], ["Ga", 0.8333, 0.6667, 0.3781], ["Ga", 0.8333, 0.1667, 0.3781], ["N", 0.1667, 0.6667, 0.3644], ["N", 0.3333, 1.0, 0.3644], ["N", 0.1667, 0.1667, 0.3644], ["N", 0.3333, 0.5, 0.3644], ["N", 0.5, 0.8333, 0.3644], ["N", 0.5, 0.3333, 0.3644], ["N", 0.6667, 0.6667, 0.3644], ["N", 0.8333, 1.0, 0.3644], ["N", 0.6667, 0.1667, 0.3644], ["N", 0.8333, 0.5, 0.3644], ["N", 0.0, 0.8333, 0.3644], ["N", 1.0, 0.3333, 0.3644], ["H", 0.3333, 1.0, 0.3426], ["H", 0.1667, 0.1667, 0.3426], ["H", 0.3333, 0.5, 0.3426], ["H", 0.5, 0.8333, 0.3426], ["H", 0.6667, 0.6667, 0.3426], ["H", 0.6667, 0.1667, 0.3426], ["H", 0.8333, 0.5, 0.3426], ["H", 0.0, 0.8333, 0.3426], ["H", 1.0, 0.3333, 0.3426], ["Ga", 0.9983, 0.4976, 0.0001], ["Ga", 0.1605, 0.8254, 0.9993], ["Ga", 0.9997, 0.0021, 0.9965], ["Ga", 0.1701, 0.3366, 0.0006], ["Ga", 0.3291, 0.6632, 0.0003], ["Ga", 0.3292, 0.164, 0.9982], ["Ga", 0.4948, 0.4947, 0.0016], ["Ga", 0.6647, 0.8372, 0.9997], ["Ga", 0.4955, 0.9997, 0.0086], ["Ga", 0.6649, 0.3338, 0.002], ["Ga", 0.8252, 0.6674, 0.9987], ["Ga", 0.8326, 0.1643, 0.0012], ["N", 0.1631, 0.6618, 0.0145], ["N", 0.3277, 0.9984, 0.0138], ["N", 0.1648, 0.1649, 0.0133], ["N", 0.3339, 0.5009, 0.0153], ["N", 0.497, 0.8328, 0.0139], ["N", 0.4956, 0.3274, 0.0139], ["N", 0.6604, 0.6677, 0.0136], ["N", 0.8335, 0.9988, 0.0133], ["N", 0.6644, 0.1669, 0.015], ["N", 0.8318, 0.5035, 0.0134], ["N", 0.9944, 0.8326, 0.0116], ["N", 0.9995, 0.3309, 0.0139], ["Ga", 0.1663, 0.666, 0.0557], ["Ga", 0.3301, 0.0001, 0.0563], ["Ga", 0.1659, 0.1661, 0.0549], ["Ga", 0.3332, 0.4997, 0.0562], ["Ga", 0.4997, 0.8308, 0.0565], ["Ga", 0.4986, 0.332, 0.0557], ["Ga", 0.6663, 0.6667, 0.0554], ["Ga", 0.8345, 0.9997, 0.0552], ["Ga", 0.6684, 0.1685, 0.0571], ["Ga", 0.8343, 0.5018, 0.0555], ["Ga", 0.9988, 0.8337, 0.0544], ["Ga", 0.001, 0.3336, 0.0556], ["N", 0.0, 0.5, 0.0693], ["N", 0.1667, 0.8333, 0.0693], ["N", 0.0, 0.0, 0.0693], ["N", 0.1667, 0.3333, 0.0693], ["N", 0.3333, 0.6667, 0.0693], ["N", 0.3333, 0.1667, 0.0693], ["N", 0.5, 0.5, 0.0693], ["N", 0.6667, 0.8333, 0.0693], ["N", 0.5, 0.0, 0.0693], ["N", 0.6667, 0.3333, 0.0693], ["N", 0.8333, 0.6667, 0.0693], ["N", 0.8333, 0.1667, 0.0693], ["Ga", 0.0, 0.5, 0.1112], ["Ga", 0.1667, 0.8333, 0.1112], ["Ga", 0.0, 0.0, 0.1112], ["Ga", 0.1667, 0.3333, 0.1112], ["Ga", 0.3333, 0.6667, 0.1112], ["Ga", 0.3333, 0.1667, 0.1112], ["Ga", 0.5, 0.5, 0.1112], ["Ga", 0.6667, 0.8333, 0.1112], ["Ga", 0.5, 0.0, 0.1112], ["Ga", 0.6667, 0.3333, 0.1112], ["Ga", 0.8333, 0.6667, 0.1112], ["Ga", 0.8333, 0.1667, 0.1112], ["N", 0.1667, 0.6667, 0.1249], ["N", 0.3333, 1.0, 0.1249], ["N", 0.1667, 0.1667, 0.1249], ["N", 0.3333, 0.5, 0.1249], ["N", 0.5, 0.8333, 0.1249], ["N", 0.5, 0.3333, 0.1249], ["N", 0.6667, 0.6667, 0.1249], ["N", 0.8333, 1.0, 0.1249], ["N", 0.6667, 0.1667, 0.1249], ["N", 0.8333, 0.5, 0.1249], ["N", 0.0, 0.8333, 0.1249], ["N", 1.0, 0.3333, 0.1249], ["Ga", 0.1667, 0.6667, 0.1667], ["Ga", 0.3333, 1.0, 0.1667], ["Ga", 0.1667, 0.1667, 0.1667], ["Ga", 0.3333, 0.5, 0.1667], ["Ga", 0.5, 0.8333, 0.1667], ["Ga", 0.5, 0.3333, 0.1667], ["Ga", 0.6667, 0.6667, 0.1667], ["Ga", 0.8333, 1.0, 0.1667], ["Ga", 0.6667, 0.1667, 0.1667], ["Ga", 0.8333, 0.5, 0.1667], ["Ga", 0.0, 0.8333, 0.1667], ["Ga", 1.0, 0.3333, 0.1667], ["N", 0.0, 0.5, 0.1804], ["N", 0.1667, 0.8333, 0.1804], ["N", 0.0, 0.0, 0.1804], ["N", 0.1667, 0.3333, 0.1804], ["N", 0.3333, 0.6667, 0.1804], ["N", 0.3333, 0.1667, 0.1804], ["N", 0.5, 0.5, 0.1804], ["N", 0.6667, 0.8333, 0.1804], ["N", 0.5, 0.0, 0.1804], ["N", 0.6667, 0.3333, 0.1804], ["N", 0.8333, 0.6667, 0.1804], ["N", 0.8333, 0.1667, 0.1804], ["Ga", 0.0, 0.5, 0.2223], ["Ga", 0.1667, 0.8333, 0.2223], ["Ga", 0.0, 0.0, 0.2223], ["Ga", 0.1667, 0.3333, 0.2223], ["Ga", 0.3333, 0.6667, 0.2223], ["Ga", 0.3333, 0.1667, 0.2223], ["Ga", 0.5, 0.5, 0.2223], ["Ga", 0.6667, 0.8333, 0.2223], ["Ga", 0.5, 0.0, 0.2223], ["Ga", 0.6667, 0.3333, 0.2223], ["Ga", 0.8333, 0.6667, 0.2223], ["Ga", 0.8333, 0.1667, 0.2223], ["N", 0.1667, 0.6667, 0.236], ["N", 0.3333, 1.0, 0.236], ["N", 0.1667, 0.1667, 0.236], ["N", 0.3333, 0.5, 0.236], ["N", 0.5, 0.8333, 0.236], ["N", 0.5, 0.3333, 0.236], ["N", 0.6667, 0.6667, 0.236], ["N", 0.8333, 1.0, 0.236], ["N", 0.6667, 0.1667, 0.236], ["N", 0.8333, 0.5, 0.236], ["N", 0.0, 0.8333, 0.236], ["N", 1.0, 0.3333, 0.236], ["H", 0.3333, 1.0, 0.2579], ["H", 0.1667, 0.1667, 0.2579], ["H", 0.3333, 0.5, 0.2579], ["H", 0.5, 0.8333, 0.2579], ["H", 0.6667, 0.6667, 0.2579], ["H", 0.6667, 0.1667, 0.2579], ["H", 0.8333, 0.5, 0.2579], ["H", 0.0, 0.8333, 0.2579], ["H", 1.0, 0.3333, 0.2579], ["Al", 0.6927, 0.7466, 0.9391], ["O", 0.8496, 0.9961, 0.7333], ["O", 0.5053, 0.5063, 0.6387], ["Mg", 0.8549, 0.4598, 0.891], ["O", 0.3802, 0.0383, 0.7256], ["O", 0.5313, 0.3692, 0.8384], ["O", 0.8958, 0.0168, 0.8732], ["Mg", 0.6836, 0.0064, 0.7258], ["Al", 0.4491, 0.9076, 0.8952], ["Mg", 0.6809, 0.7151, 0.818], ["O", 0.6703, 0.4551, 0.91], ["Mg", 0.205, 0.7077, 0.777], ["O", 0.6971, 0.0106, 0.6828], ["Al", 0.1729, 0.351, 0.8913], ["O", 0.883, 0.1714, 0.8297], ["O", 0.9851, 0.4715, 0.961], ["O", 0.8123, 0.5713, 0.8555], ["Al", 0.7072, 0.4041, 0.8389], ["Al", 0.416, 0.5263, 0.7739], ["Al", 0.3502, 0.8465, 0.7249], ["Mg", 0.0051, 0.1767, 0.7198], ["O", 0.6838, 0.3545, 0.9617], ["O", 0.3925, 0.9848, 0.8661], ["O", 0.6815, 0.188, 0.734], ["Al", 0.3703, 0.2957, 0.8567], ["Al", 0.6705, 0.5137, 0.7395], ["O", 0.789, 0.3222, 0.8578], ["O", 0.3219, 0.764, 0.8142], ["O", 0.1826, 0.6898, 0.7331], ["O", 0.7773, 0.2727, 0.9132], ["O", 0.0129, 0.0045, 0.6403], ["Al", 0.1831, 0.1922, 0.7742], ["Al", 0.3454, 0.0355, 0.764], ["Al", 0.2769, 0.0512, 0.8744], ["Mg", 0.5148, 0.348, 0.7947], ["Mg", 0.3603, 0.3451, 0.7201], ["O", 0.181, 0.2382, 0.7383], ["O", 0.1511, 0.9447, 0.9016], ["O", 0.9744, 0.4846, 0.6424], ["Mg", 0.9987, 0.6653, 0.723], ["O", 0.9648, 0.8087, 0.7383], ["O", 0.3637, 0.3593, 0.6793], ["O", 0.0069, 0.1615, 0.6789], ["Al", 0.6447, 0.4801, 0.946], ["Mg", 0.5138, 0.8308, 0.6616], ["O", 0.019, 0.1255, 0.7913], ["Al", 0.8368, 0.5227, 0.6576], ["Mg", 0.5705, 0.2355, 0.9085], ["Al", 0.8485, 0.8449, 0.721], ["O", 0.4899, 0.4688, 0.9618], ["O", 0.2808, 0.8041, 0.9125], ["Mg", 0.1597, 0.6374, 0.9399], ["O", 0.2511, 0.5474, 0.7739], ["Al", 0.5254, 0.6806, 0.7177], ["Mg", 0.6824, 0.6758, 0.662], ["Al", 0.1256, 0.7702, 0.8945], ["Al", 0.8557, 0.0021, 0.6633], ["O", 0.5015, 0.6707, 0.7996], ["Al", 0.8505, 0.3392, 0.7376], ["O", 0.0571, 0.4836, 0.8227], ["O", 0.5572, 0.1736, 0.6803], ["O", 0.0077, 0.6142, 0.9093], ["O", 0.6477, 0.9617, 0.8962], ["O", 0.2141, 0.1255, 0.8487], ["O", 0.3363, 0.8349, 0.6856], ["Mg", 0.3666, 0.0059, 0.6602], ["Al", 0.7325, 0.8726, 0.8811], ["Mg", 0.7086, 0.6147, 0.8845], ["O", 0.3303, 0.3473, 0.789], ["O", 0.0184, 0.0356, 0.9573], ["O", 0.6995, 0.8547, 0.6405], ["O", 0.7963, 0.17, 0.9632], ["O", 0.4825, 0.1704, 0.7813], ["Mg", 0.029, 0.3518, 0.6657], ["O", 0.5947, 0.523, 0.7728], ["Al", 0.366, 0.5202, 0.9436], ["O", 0.5077, 0.8244, 0.7297], ["O", 0.3133, 0.4157, 0.8644], ["Mg", 0.9271, 0.484, 0.7913], ["Mg", 0.9737, 0.7166, 0.8312], ["O", 0.8426, 0.6676, 0.638], ["Al", 0.5393, 0.1934, 0.7169], ["O", 0.8034, 0.8101, 0.909], ["O", 0.3067, 0.1406, 0.9585], ["O", 0.6864, 0.5008, 0.6796], ["Mg", 0.9994, 0.824, 0.6586], ["Mg", 0.0075, 0.8569, 0.7786], ["Al", 0.8291, 0.3294, 0.9483], ["O", 0.828, 0.1772, 0.6414], ["O", 0.4034, 0.7626, 0.8702], ["O", 0.194, 0.0341, 0.7754], ["O", 0.0168, 0.3273, 0.8769], ["O", 0.5211, 0.9987, 0.639], ["O", 0.7631, 0.6533, 0.9592], ["O", 0.8581, 0.8546, 0.6831], ["Al", 0.1783, 0.1861, 0.9469], ["Mg", 0.6612, 0.022, 0.9381], ["O", 0.3987, 0.5287, 0.7346], ["Mg", 0.6639, 0.1957, 0.7813], ["O", 0.8961, 0.8386, 0.817], ["O", 0.9869, 0.3519, 0.7175], ["O", 0.5351, 0.6318, 0.9208], ["O", 0.2055, 0.5305, 0.6834], ["Al", 0.8686, 0.1425, 0.7919], ["O", 0.1774, 0.8086, 0.9621], ["Mg", 0.1926, 0.5105, 0.7291], ["Mg", 0.9985, 0.9929, 0.9078], ["O", 0.7301, 0.3833, 0.8032], ["O", 0.669, 0.8638, 0.9601], ["O", 0.3279, 0.6384, 0.962], ["O", 0.1409, 0.1991, 0.9108], ["O", 0.3645, 0.8865, 0.7652], ["O", 0.4071, 0.2177, 0.8875], ["O", 0.6385, 0.7171, 0.8613], ["O", 0.0264, 0.6906, 0.7916], ["Al", 0.9532, 0.3412, 0.8431], ["O", 0.1929, 0.367, 0.6397], ["O", 0.2181, 0.3479, 0.9622], ["O", 0.3352, 0.669, 0.6406], ["Mg", 0.4271, 0.6102, 0.8832], ["O", 0.3579, 0.1788, 0.6425], ["O", 0.6863, 0.0256, 0.7856], ["O", 0.6842, 0.6809, 0.726], ["O", 0.6753, 0.359, 0.639], ["Al", 0.3104, 0.8173, 0.8477], ["Mg", 0.4983, 0.8471, 0.7877], ["Mg", 0.9962, 0.0488, 0.8334], ["O", 0.8284, 0.4902, 0.7405], ["O", 0.4968, 0.0407, 0.9249], ["Al", 0.5251, 0.3689, 0.6593], ["Al", 0.1884, 0.6819, 0.6674], ["Mg", 0.2922, 0.9668, 0.9379], ["Mg", 0.2615, 0.5599, 0.8153], ["Mg", 0.1843, 0.1977, 0.6576], ["O", 0.2632, 0.4997, 0.9128], ["O", 0.5348, 0.3435, 0.7276], ["O", 0.8809, 0.2961, 0.7734], ["O", 0.1374, 0.7798, 0.8567], ["Al", 0.3454, 0.514, 0.6614], ["O", 0.1827, 0.836, 0.6426], ["Al", 0.666, 0.1243, 0.6601], ["O", 0.5039, 0.662, 0.6807], ["O", 0.006, 0.656, 0.6809], ["Mg", 0.8201, 0.1612, 0.8812]]}, "structure_after_r2scan": {"lattice_angstrom": [[9.567, 5.524, 0.0], [-9.567, 5.524, 0.0], [0.0, 0.0, 46.727]], "sites_fractional": [["Ga", 0.9983, 0.4987, 0.6021], ["Ga", 0.1702, 0.8334, 0.6019], ["Ga", 0.0042, 0.0026, 0.6006], ["Ga", 0.173, 0.3409, 0.6002], ["Ga", 0.3352, 0.6679, 0.6006], ["Ga", 0.3404, 0.1699, 0.6017], ["Ga", 0.5033, 0.5034, 0.5989], ["Ga", 0.6751, 0.8387, 0.601], ["Ga", 0.5055, 0.0005, 0.5991], ["Ga", 0.6697, 0.3379, 0.5995], ["Ga", 0.8367, 0.6685, 0.5984], ["Ga", 0.8355, 0.1718, 0.6012], ["N", 0.1664, 0.6658, 0.5877], ["N", 0.3365, 0.0008, 0.5876], ["N", 0.1729, 0.171, 0.5878], ["N", 0.3375, 0.5046, 0.5858], ["N", 0.5046, 0.8333, 0.5868], ["N", 0.5017, 0.335, 0.5861], ["N", 0.6708, 0.671, 0.5862], ["N", 0.8391, 0.0067, 0.587], ["N", 0.6694, 0.17, 0.5865], ["N", 0.8373, 0.502, 0.5858], ["N", 0.006, 0.8368, 0.5868], ["N", 0.0029, 0.3358, 0.5873], ["Ga", 0.1661, 0.6663, 0.5457], ["Ga", 0.3333, 0.0001, 0.5455], ["Ga", 0.1678, 0.1674, 0.5456], ["Ga", 0.3337, 0.5008, 0.5447], ["Ga", 0.5006, 0.8328, 0.5451], ["Ga", 0.4999, 0.3331, 0.5448], ["Ga", 0.6671, 0.6676, 0.5448], ["Ga", 0.8341, 0.0011, 0.5453], ["Ga", 0.6674, 0.1673, 0.5449], ["Ga", 0.8343, 0.5001, 0.5447], ["Ga", 0.0014, 0.8342, 0.5451], ["Ga", 0.0002, 0.3338, 0.5454], ["N", 0.0, 0.5, 0.5312], ["N", 0.1667, 0.8333, 0.5312], ["N", 0.0, 0.0, 0.5312], ["N", 0.1667, 0.3333, 0.5312], ["N", 0.3333, 0.6667, 0.5312], ["N", 0.3333, 0.1667, 0.5312], ["N", 0.5, 0.5, 0.5312], ["N", 0.6667, 0.8333, 0.5312], ["N", 0.5, 0.0, 0.5312], ["N", 0.6667, 0.3333, 0.5312], ["N", 0.8333, 0.6667, 0.5312], ["N", 0.8333, 0.1667, 0.5312], ["Ga", 0.0, 0.5, 0.4893], ["Ga", 0.1667, 0.8333, 0.4893], ["Ga", 0.0, 0.0, 0.4893], ["Ga", 0.1667, 0.3333, 0.4893], ["Ga", 0.3333, 0.6667, 0.4893], ["Ga", 0.3333, 0.1667, 0.4893], ["Ga", 0.5, 0.5, 0.4893], ["Ga", 0.6667, 0.8333, 0.4893], ["Ga", 0.5, 0.0, 0.4893], ["Ga", 0.6667, 0.3333, 0.4893], ["Ga", 0.8333, 0.6667, 0.4893], ["Ga", 0.8333, 0.1667, 0.4893], ["N", 0.1667, 0.6667, 0.4756], ["N", 0.3333, 1.0, 0.4756], ["N", 0.1667, 0.1667, 0.4756], ["N", 0.3333, 0.5, 0.4756], ["N", 0.5, 0.8333, 0.4756], ["N", 0.5, 0.3333, 0.4756], ["N", 0.6667, 0.6667, 0.4756], ["N", 0.8333, 1.0, 0.4756], ["N", 0.6667, 0.1667, 0.4756], ["N", 0.8333, 0.5, 0.4756], ["N", 0.0, 0.8333, 0.4756], ["N", 1.0, 0.3333, 0.4756], ["Ga", 0.1667, 0.6667, 0.4337], ["Ga", 0.3333, 1.0, 0.4337], ["Ga", 0.1667, 0.1667, 0.4337], ["Ga", 0.3333, 0.5, 0.4337], ["Ga", 0.5, 0.8333, 0.4337], ["Ga", 0.5, 0.3333, 0.4337], ["Ga", 0.6667, 0.6667, 0.4337], ["Ga", 0.8333, 1.0, 0.4337], ["Ga", 0.6667, 0.1667, 0.4337], ["Ga", 0.8333, 0.5, 0.4337], ["Ga", 0.0, 0.8333, 0.4337], ["Ga", 1.0, 0.3333, 0.4337], ["N", 0.0, 0.5, 0.42], ["N", 0.1667, 0.8333, 0.42], ["N", 0.0, 0.0, 0.42], ["N", 0.1667, 0.3333, 0.42], ["N", 0.3333, 0.6667, 0.42], ["N", 0.3333, 0.1667, 0.42], ["N", 0.5, 0.5, 0.42], ["N", 0.6667, 0.8333, 0.42], ["N", 0.5, 0.0, 0.42], ["N", 0.6667, 0.3333, 0.42], ["N", 0.8333, 0.6667, 0.42], ["N", 0.8333, 0.1667, 0.42], ["Ga", 0.0, 0.5, 0.3781], ["Ga", 0.1667, 0.8333, 0.3781], ["Ga", 0.0, 0.0, 0.3781], ["Ga", 0.1667, 0.3333, 0.3781], ["Ga", 0.3333, 0.6667, 0.3781], ["Ga", 0.3333, 0.1667, 0.3781], ["Ga", 0.5, 0.5, 0.3781], ["Ga", 0.6667, 0.8333, 0.3781], ["Ga", 0.5, 0.0, 0.3781], ["Ga", 0.6667, 0.3333, 0.3781], ["Ga", 0.8333, 0.6667, 0.3781], ["Ga", 0.8333, 0.1667, 0.3781], ["N", 0.1667, 0.6667, 0.3644], ["N", 0.3333, 1.0, 0.3644], ["N", 0.1667, 0.1667, 0.3644], ["N", 0.3333, 0.5, 0.3644], ["N", 0.5, 0.8333, 0.3644], ["N", 0.5, 0.3333, 0.3644], ["N", 0.6667, 0.6667, 0.3644], ["N", 0.8333, 1.0, 0.3644], ["N", 0.6667, 0.1667, 0.3644], ["N", 0.8333, 0.5, 0.3644], ["N", 0.0, 0.8333, 0.3644], ["N", 1.0, 0.3333, 0.3644], ["H", 0.3333, 1.0, 0.3426], ["H", 0.1667, 0.1667, 0.3426], ["H", 0.3333, 0.5, 0.3426], ["H", 0.5, 0.8333, 0.3426], ["H", 0.6667, 0.6667, 0.3426], ["H", 0.6667, 0.1667, 0.3426], ["H", 0.8333, 0.5, 0.3426], ["H", 0.0, 0.8333, 0.3426], ["H", 1.0, 0.3333, 0.3426], ["Ga", 0.9977, 0.4962, 0.9996], ["Ga", 0.1597, 0.8237, 0.9989], ["Ga", 0.9987, 0.0007, 0.9964], ["Ga", 0.1695, 0.3348, 0.0002], ["Ga", 0.3282, 0.6616, 0.9999], ["Ga", 0.328, 0.1622, 0.9978], ["Ga", 0.4937, 0.4935, 0.0013], ["Ga", 0.6642, 0.8357, 0.9993], ["Ga", 0.4955, 0.999, 0.008], ["Ga", 0.6642, 0.3328, 0.0017], ["Ga", 0.8242, 0.6659, 0.9981], ["Ga", 0.8321, 0.1631, 0.0006], ["N", 0.1626, 0.6602, 0.0144], ["N", 0.3271, 0.9969, 0.0136], ["N", 0.1644, 0.1637, 0.0133], ["N", 0.333, 0.4991, 0.0151], ["N", 0.4965, 0.8317, 0.0137], ["N", 0.495, 0.3263, 0.0138], ["N", 0.66, 0.6664, 0.0135], ["N", 0.8326, 0.9978, 0.0132], ["N", 0.6645, 0.1665, 0.0149], ["N", 0.8315, 0.5027, 0.0132], ["N", 0.9935, 0.831, 0.0115], ["N", 0.9991, 0.3296, 0.0136], ["Ga", 0.166, 0.6656, 0.0555], ["Ga", 0.3301, 0.0, 0.056], ["Ga", 0.1659, 0.166, 0.0548], ["Ga", 0.333, 0.4995, 0.056], ["Ga", 0.4996, 0.8308, 0.0562], ["Ga", 0.4985, 0.3319, 0.0555], ["Ga", 0.6662, 0.6667, 0.0552], ["Ga", 0.8344, 0.9997, 0.055], ["Ga", 0.6683, 0.1684, 0.0568], ["Ga", 0.8343, 0.5019, 0.0552], ["Ga", 0.9984, 0.8334, 0.0542], ["Ga", 0.0009, 0.3335, 0.0553], ["N", 0.0, 0.5, 0.0693], ["N", 0.1667, 0.8333, 0.0693], ["N", 0.0, 0.0, 0.0693], ["N", 0.1667, 0.3333, 0.0693], ["N", 0.3333, 0.6667, 0.0693], ["N", 0.3333, 0.1667, 0.0693], ["N", 0.5, 0.5, 0.0693], ["N", 0.6667, 0.8333, 0.0693], ["N", 0.5, 0.0, 0.0693], ["N", 0.6667, 0.3333, 0.0693], ["N", 0.8333, 0.6667, 0.0693], ["N", 0.8333, 0.1667, 0.0693], ["Ga", 0.0, 0.5, 0.1112], ["Ga", 0.1667, 0.8333, 0.1112], ["Ga", 0.0, 0.0, 0.1112], ["Ga", 0.1667, 0.3333, 0.1112], ["Ga", 0.3333, 0.6667, 0.1112], ["Ga", 0.3333, 0.1667, 0.1112], ["Ga", 0.5, 0.5, 0.1112], ["Ga", 0.6667, 0.8333, 0.1112], ["Ga", 0.5, 0.0, 0.1112], ["Ga", 0.6667, 0.3333, 0.1112], ["Ga", 0.8333, 0.6667, 0.1112], ["Ga", 0.8333, 0.1667, 0.1112], ["N", 0.1667, 0.6667, 0.1249], ["N", 0.3333, 1.0, 0.1249], ["N", 0.1667, 0.1667, 0.1249], ["N", 0.3333, 0.5, 0.1249], ["N", 0.5, 0.8333, 0.1249], ["N", 0.5, 0.3333, 0.1249], ["N", 0.6667, 0.6667, 0.1249], ["N", 0.8333, 1.0, 0.1249], ["N", 0.6667, 0.1667, 0.1249], ["N", 0.8333, 0.5, 0.1249], ["N", 0.0, 0.8333, 0.1249], ["N", 1.0, 0.3333, 0.1249], ["Ga", 0.1667, 0.6667, 0.1667], ["Ga", 0.3333, 1.0, 0.1667], ["Ga", 0.1667, 0.1667, 0.1667], ["Ga", 0.3333, 0.5, 0.1667], ["Ga", 0.5, 0.8333, 0.1667], ["Ga", 0.5, 0.3333, 0.1667], ["Ga", 0.6667, 0.6667, 0.1667], ["Ga", 0.8333, 1.0, 0.1667], ["Ga", 0.6667, 0.1667, 0.1667], ["Ga", 0.8333, 0.5, 0.1667], ["Ga", 0.0, 0.8333, 0.1667], ["Ga", 1.0, 0.3333, 0.1667], ["N", 0.0, 0.5, 0.1804], ["N", 0.1667, 0.8333, 0.1804], ["N", 0.0, 0.0, 0.1804], ["N", 0.1667, 0.3333, 0.1804], ["N", 0.3333, 0.6667, 0.1804], ["N", 0.3333, 0.1667, 0.1804], ["N", 0.5, 0.5, 0.1804], ["N", 0.6667, 0.8333, 0.1804], ["N", 0.5, 0.0, 0.1804], ["N", 0.6667, 0.3333, 0.1804], ["N", 0.8333, 0.6667, 0.1804], ["N", 0.8333, 0.1667, 0.1804], ["Ga", 0.0, 0.5, 0.2223], ["Ga", 0.1667, 0.8333, 0.2223], ["Ga", 0.0, 0.0, 0.2223], ["Ga", 0.1667, 0.3333, 0.2223], ["Ga", 0.3333, 0.6667, 0.2223], ["Ga", 0.3333, 0.1667, 0.2223], ["Ga", 0.5, 0.5, 0.2223], ["Ga", 0.6667, 0.8333, 0.2223], ["Ga", 0.5, 0.0, 0.2223], ["Ga", 0.6667, 0.3333, 0.2223], ["Ga", 0.8333, 0.6667, 0.2223], ["Ga", 0.8333, 0.1667, 0.2223], ["N", 0.1667, 0.6667, 0.236], ["N", 0.3333, 1.0, 0.236], ["N", 0.1667, 0.1667, 0.236], ["N", 0.3333, 0.5, 0.236], ["N", 0.5, 0.8333, 0.236], ["N", 0.5, 0.3333, 0.236], ["N", 0.6667, 0.6667, 0.236], ["N", 0.8333, 1.0, 0.236], ["N", 0.6667, 0.1667, 0.236], ["N", 0.8333, 0.5, 0.236], ["N", 0.0, 0.8333, 0.236], ["N", 1.0, 0.3333, 0.236], ["H", 0.3333, 1.0, 0.2579], ["H", 0.1667, 0.1667, 0.2579], ["H", 0.3333, 0.5, 0.2579], ["H", 0.5, 0.8333, 0.2579], ["H", 0.6667, 0.6667, 0.2579], ["H", 0.6667, 0.1667, 0.2579], ["H", 0.8333, 0.5, 0.2579], ["H", 0.0, 0.8333, 0.2579], ["H", 1.0, 0.3333, 0.2579], ["Al", 0.6883, 0.742, 0.9387], ["O", 0.8428, 0.9893, 0.7329], ["O", 0.5013, 0.5034, 0.6383], ["Mg", 0.853, 0.453, 0.8901], ["O", 0.3758, 0.0319, 0.7249], ["O", 0.5266, 0.3621, 0.8381], ["O", 0.889, 0.0108, 0.8729], ["Mg", 0.6767, 0.999, 0.7256], ["Al", 0.4441, 0.9008, 0.8948], ["Mg", 0.6727, 0.7047, 0.8172], ["O", 0.6651, 0.4493, 0.9098], ["Mg", 0.199, 0.7026, 0.7765], ["O", 0.6933, 0.0042, 0.6824], ["Al", 0.1683, 0.3443, 0.8911], ["O", 0.883, 0.1639, 0.8284], ["O", 0.9831, 0.4671, 0.9607], ["O", 0.8078, 0.5605, 0.8554], ["Al", 0.7014, 0.3937, 0.8386], ["Al", 0.4072, 0.5166, 0.7733], ["Al", 0.3447, 0.8398, 0.7244], ["Mg", 0.9985, 0.1697, 0.7196], ["O", 0.6821, 0.3521, 0.9616], ["O", 0.386, 0.9765, 0.8657], ["O", 0.6758, 0.1809, 0.7335], ["Al", 0.3659, 0.2889, 0.8565], ["Al", 0.6642, 0.5065, 0.7393], ["O", 0.7825, 0.3101, 0.8574], ["O", 0.3156, 0.7573, 0.8138], ["O", 0.1765, 0.6846, 0.7324], ["O", 0.7728, 0.2679, 0.913], ["O", 0.0092, 0.0003, 0.6401], ["Al", 0.1772, 0.1809, 0.7733], ["Al", 0.3422, 0.0282, 0.7636], ["Al", 0.2723, 0.0449, 0.8739], ["Mg", 0.5086, 0.3404, 0.7943], ["Mg", 0.3537, 0.3372, 0.7196], ["O", 0.1747, 0.2263, 0.7374], ["O", 0.1453, 0.9376, 0.9008], ["O", 0.9748, 0.4871, 0.642], ["Mg", 0.9916, 0.6586, 0.723], ["O", 0.956, 0.8002, 0.7384], ["O", 0.3591, 0.3556, 0.6788], ["O", 0.0015, 0.1562, 0.6786], ["Al", 0.6415, 0.4763, 0.9457], ["Mg", 0.5085, 0.8254, 0.6618], ["O", 0.011, 0.1101, 0.7897], ["Al", 0.8335, 0.5214, 0.6575], ["Mg", 0.5659, 0.2305, 0.9081], ["Al", 0.8409, 0.8373, 0.7212], ["O", 0.4872, 0.4652, 0.9617], ["O", 0.2757, 0.7981, 0.9121], ["Mg", 0.157, 0.6315, 0.9393], ["O", 0.2429, 0.5401, 0.7731], ["Al", 0.5182, 0.6722, 0.7174], ["Mg", 0.679, 0.6723, 0.662], ["Al", 0.1199, 0.7629, 0.8942], ["Al", 0.8517, 0.9954, 0.6637], ["O", 0.493, 0.6613, 0.7989], ["Al", 0.8442, 0.3318, 0.7372], ["O", 0.0504, 0.4742, 0.8225], ["O", 0.5551, 0.1697, 0.6799], ["O", 0.0021, 0.6073, 0.9092], ["O", 0.6413, 0.9541, 0.8961], ["O", 0.2105, 0.1195, 0.8482], ["O", 0.3313, 0.8292, 0.6851], ["Mg", 0.3636, 0.0019, 0.6602], ["Al", 0.7264, 0.8657, 0.8806], ["Mg", 0.7072, 0.6087, 0.884], ["O", 0.3226, 0.3373, 0.788], ["O", 0.015, 0.0323, 0.9574], ["O", 0.6972, 0.8513, 0.6403], ["O", 0.7927, 0.1664, 0.9628], ["O", 0.4782, 0.1637, 0.7808], ["Mg", 0.0232, 0.347, 0.6659], ["O", 0.5873, 0.5146, 0.7723], ["Al", 0.3626, 0.5153, 0.9432], ["O", 0.5009, 0.8167, 0.7285], ["O", 0.3089, 0.4082, 0.8646], ["Mg", 0.9226, 0.4753, 0.7911], ["Mg", 0.9675, 0.7067, 0.8307], ["O", 0.841, 0.6667, 0.6377], ["Al", 0.5347, 0.1875, 0.7165], ["O", 0.7987, 0.8043, 0.9086], ["O", 0.3027, 0.1351, 0.9583], ["O", 0.6829, 0.499, 0.6793], ["Mg", 0.9975, 0.8215, 0.6589], ["Mg", 0.0009, 0.8499, 0.7785], ["Al", 0.826, 0.3264, 0.9479], ["O", 0.8237, 0.1785, 0.6411], ["O", 0.399, 0.7557, 0.8699], ["O", 0.1895, 0.0241, 0.7746], ["O", 0.0119, 0.3191, 0.8765], ["O", 0.5181, 0.9944, 0.6388], ["O", 0.76, 0.6496, 0.9589], ["O", 0.854, 0.8489, 0.6832], ["Al", 0.1746, 0.1809, 0.9466], ["Mg", 0.6556, 0.0172, 0.9379], ["O", 0.391, 0.5204, 0.7341], ["Mg", 0.6588, 0.1875, 0.7814], ["O", 0.8881, 0.8284, 0.817], ["O", 0.9796, 0.3453, 0.7166], ["O", 0.5302, 0.6264, 0.9207], ["O", 0.1998, 0.5253, 0.6829], ["Al", 0.8639, 0.1326, 0.7908], ["O", 0.1749, 0.8034, 0.9619], ["Mg", 0.186, 0.5052, 0.7286], ["Mg", 0.9937, 0.9876, 0.9069], ["O", 0.7256, 0.375, 0.8029], ["O", 0.6658, 0.8598, 0.9598], ["O", 0.3254, 0.6338, 0.9618], ["O", 0.1364, 0.1928, 0.9107], ["O", 0.3607, 0.8793, 0.7645], ["O", 0.4024, 0.2106, 0.8872], ["O", 0.6338, 0.7094, 0.861], ["O", 0.0196, 0.6818, 0.7911], ["Al", 0.9481, 0.3307, 0.8425], ["O", 0.1886, 0.3624, 0.6395], ["O", 0.2157, 0.3433, 0.9619], ["O", 0.3325, 0.6642, 0.6402], ["Mg", 0.4231, 0.6037, 0.8829], ["O", 0.357, 0.1771, 0.6421], ["O", 0.6806, 0.0173, 0.7853], ["O", 0.677, 0.6734, 0.7255], ["O", 0.6728, 0.3613, 0.6383], ["Al", 0.3044, 0.8084, 0.8474], ["Mg", 0.4925, 0.8394, 0.7876], ["Mg", 0.988, 0.0403, 0.8327], ["O", 0.8213, 0.4821, 0.7399], ["O", 0.4916, 0.0354, 0.9244], ["Al", 0.522, 0.3675, 0.6591], ["Al", 0.1811, 0.6756, 0.6673], ["Mg", 0.2883, 0.9609, 0.9374], ["Mg", 0.2534, 0.5532, 0.8144], ["Mg", 0.1807, 0.194, 0.6578], ["O", 0.2578, 0.493, 0.9127], ["O", 0.5291, 0.3373, 0.7267], ["O", 0.876, 0.2867, 0.7726], ["O", 0.1307, 0.7678, 0.8565], ["Al", 0.3407, 0.5099, 0.6612], ["O", 0.1792, 0.8328, 0.6422], ["Al", 0.6627, 0.1186, 0.6602], ["O", 0.4991, 0.6565, 0.6803], ["O", 0.0018, 0.6533, 0.6808], ["Mg", 0.8147, 0.1549, 0.8814]]}, "definitions": "The barrier for holes is the channel's valence edge less the insulator's, and that for electrons is the insulator's conduction edge less the channel's. By our own rule, the glass's valence edge passes over one filled level for every 20 anions, which in oxides usually puts it 0.2 to 0.7 eV under the highest, and with nitrogen can put it further. Its conduction edge passes over up to as many empty levels that are spread over fewer than ten atoms.", "run_times": ["r²SCAN and HSE06 on the channel's crystal (4 atoms): 11 s on 16 vCPUs (Intel Xeon).", "melt, quench and vibrations of the glass with PET-MAD, 6 runs (126 atoms): 1,269 to 2,663 s each on 4 vCPUs (AMD EPYC, Intel Xeon).", "r²SCAN relaxation of the glass in the DFT code, 6 runs (126 atoms): 90 to 244 s each on 16 vCPUs (AMD EPYC, Intel Xeon).", "levels of the glass in the DFT code, once with HSE06 and twice with dielectric-dependent PBE0, 6 runs (126 atoms): 185 to 324 s each on 16 vCPUs (AMD EPYC).", "melt and quench of the insulator on the channel with PET-MAD, 10 runs (312 atoms): 692 to 1,332 s each on 16 vCPUs (AMD EPYC, Intel Xeon).", "r²SCAN relaxation of the stack in the DFT code, 10 runs (402 atoms): 285 to 746 s each on 16 vCPUs (AMD EPYC, Intel Xeon)."]}